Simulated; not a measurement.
{"formula": "AuBi2Se", "space_group": "R-3m", "property": "orbital make-up of the electronic states", "method": {"name": "r²SCAN+rVV10, with Löwdin's projections of the states", "program": "our DFT code", "known_error": "In our tests on 61 crystals, our DFT code and VASP agreed within 0.05 eV on a centre and 1 point on a share nine times in ten, but another choice of orbitals often changes a share by 10 to 60% of itself, and typically moves a centre by 0.1 eV, or by 0.3 for an early metal's d and 0.7 for a metal's p."}, "notes": ["Our DFT code projects the states on free atoms' orbitals, made orthogonal by Löwdin's method, and our own script averages over energy, so counts and shares are approximate.", "A shell's centre is the mean energy of the middle 80% of its filled states, over all its element's atoms, and its marks are the means around their 10% and 90% points. Its count includes its share of the bonds, so a formally empty shell has one too.", "Energies are from the Fermi level, and states are counted down to −12 eV, or −17 for Bi 6s, Bi 6p and Se 4p. A shell may have gaps between its marks, so its centre is a mean and needn't be a level. Weight in a distant band can pull a mark far out, and the centre too.", "Densities of states are of both spins, and are converged to about 5%, except beside narrow peaks and in dips. Those at the Fermi level are averaged over about 0.1 eV, so beside a steep edge they take in its tail.", "The rest of the states lies in shells that aren't named, such as most elements' outer s, or in no orbital, as between the atoms. Most metals' empty p shells aren't projected on, so their neighbours' counts and shares take in part of that weight.", "These states are calculated without spin–orbit coupling, which would split Au 5d, Bi 6p and Se 4p."], "structure": {"cell": {"a": 4.012, "c": 22.472}, "sites": [["Au", "3a", 0, 0, 0], ["Bi", "6c", 0, 0, 0.2559], ["Se", "3b", 0, 0, 0.5]], "relaxed_in": "r²SCAN+rVV10", "starting_structure": "a calculated one from the Alexandria database"}, "values": {"filled_shells": {"Au 5d": {"electrons_per_atom": 9.6, "centre_eV": -5.04, "lower_mark_eV": -5.8, "upper_mark_eV": -3.9}, "Bi 6s": {"electrons_per_atom": 1.9, "centre_eV": -10.98, "lower_mark_eV": -12.8, "upper_mark_eV": -5.0}, "Bi 6p": {"electrons_per_atom": 2.9, "centre_eV": -3.43, "lower_mark_eV": -7.4, "upper_mark_eV": -0.5}, "Se 4p": {"electrons_per_atom": 4.4, "centre_eV": -3.24, "lower_mark_eV": -6.4, "upper_mark_eV": -1.3}}, "states_at_the_fermi_level_per_eV_per_atom": 0.46, "mean_states_per_eV_per_atom_in_ranges_from_the_fermi_level": {"−1.5 to 0 eV": 0.41, "−0.3 to 0 eV": 0.47, "0 to 0.3 eV": 0.48, "0 to 1.5 eV": 0.47}, "shares_at_the_fermi_level_percent": {"Bi 6p": 64, "Se 4p": 20, "Au 5d": 4, "Bi 6s": 2, "the rest": 10}, "states_at_the_fermi_level_per_eV_per_atom_of_its_element": {"Au 5d": 0.073, "Bi 6s": 0.021, "Bi 6p": 0.59, "Se 4p": 0.38}}, "ground_state": {"method": "r²SCAN+rVV10", "program": "our DFT code", "energy_above_hull_meV_per_atom": 80, "magnetic_order": "none"}, "notes_on_the_results": {"notes": ["Within 1.5 eV of the Fermi level the density of states, per eV and atom and averaged over about 0.1 eV, is highest (0.62) at +0.70 eV. Within 1.5 eV of the Fermi level it is lowest (0.31) at −1.40 eV."]}, "run_times": {"this_property": ["Our DFT code, r²SCAN+rVV10 single point with density of states (4 atoms, 10×10×10 k-mesh, 19×19×19 k-mesh for the density of states): 26 s on 16 vCPUs (Intel Xeon)."]}}